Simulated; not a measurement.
{"formula": "Cu2GeTe3", "space_group": "Imm2", "property": "band gap", "method": {"name": "HSE06, without phonons or spin–orbit coupling, but for the values that name the coupling", "program": "dft", "known_error": "In our tests HSE06 closed several narrow gaps, of up to 0.3 eV, and an optical one of 0.75 eV. A zero can also be false where the real crystal has a lower symmetry."}, "notes": ["The calculation keeps the crystal's symmetry, so it could miss a gap that needs orbitals or charges to order, or atoms to pair.", "The remaining notes are on the crystal's structure and ground state.", "r²SCAN+rVV10 puts Cu's and Ag's filled d levels too high, so such a compound's gap is typically 0.6 to 1.1 eV too narrow, and can close."], "values": {"band_gap_eV": 0.0, "band_gap_with_spin_orbit_eV": 0.0}, "structure": {"cell": {"a": 4.27, "b": 12.586, "c": 5.89}, "sites": [["Cu", "4d", 0, 0.3325, 0], ["Ge", "2a", 0, 0, 0.0246], ["Te", "2b", 0, 0.5, 0.2435], ["Te", "4d", 0, 0.173, 0.2672]], "relaxed_in": "r²SCAN+rVV10", "starting_structure": "a calculated one from the Materials Project"}, "ground_state": {"method": "r²SCAN+rVV10", "program": "dft", "energy_above_hull_meV_per_atom": 15, "band_gap_eV": 0.0, "band_gap_with_spin_orbit_eV": 0.0, "magnetic_order": "none"}, "notes_on_the_results": {"notes": ["The valence and conduction bands overlap, by at least 0.29 eV.", "When HSE06 is made self-consistent with spin–orbit coupling, any gap is still under 0.05 eV."]}, "run_times": {"this_property": ["HSE06 single point with band energies (6 atoms, 135 k-points, bands at 8 k-points): 5.2 min on 16 vCPUs (Intel Xeon).", "HSE06 single point (6 atoms, 135 k-points): 48 s on 16 vCPUs (AMD EPYC).", "HSE06+SOC single point with band energies (6 atoms, 135 k-points, bands at 3 k-points): 3.2 min on 32 vCPUs (AMD EPYC).", "Together these used 3.3 vCPU-hours."]}}